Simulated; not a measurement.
{"formula": "Cu5Au6In", "space_group": "P2/m", "property": "plasma frequency and Fermi velocity", "method": {"name": "r²SCAN", "program": "The DFT code and BoltzTraP2 26.3.1", "known_error": "In our tests on 28 metals, its plasma frequencies missed the measured ones by 13% in the median and were mostly too high, most of all in the magnets Fe and FeSn, at 1.7 and 2.6 times the measured."}, "notes": ["BoltzTraP2 interpolated the bands from 6588 irreducible k-points. The sums over the Fermi surface are at 300 K, without spin–orbit coupling. The plasma frequency is Drude's, unscreened. All electrons are taken to have one mean free path λ, which isn't calculated. Correlations that make electrons heavier are left out."], "values": {"plasma_frequency_eV": 7.66, "rms_fermi_velocity_1e5_m_per_s": 11.0, "resistivity_times_mean_free_path_1e-16_ohm_m2": 9.47, "lowest_plasma_frequency_eV": 7.43, "highest_plasma_frequency_eV": 7.78, "resistivity_times_mean_free_path_along_best_axis_1e-16_ohm_m2": 9.18, "resistivity_times_mean_free_path_along_worst_axis_1e-16_ohm_m2": 10.1}, "structure": {"cell": {"a": 4.589, "b": 5.895, "c": 6.907, "beta": 100.1}, "sites": [["Cu", "1a", 0, 0, 0], ["Cu", "2m", 0.2999, 0, 0.6782], ["Cu", "2n", 0.3086, 0.5, 0.6732], ["Au", "2j", 0.5, 0.2387, 0], ["Au", "4o", 0.2025, 0.2452, 0.3513], ["In", "1b", 0, 0.5, 0]], "relaxed_in": "r²SCAN", "starting_structure": "a calculated one from the Alexandria database"}, "ground_state": {"method": "r²SCAN", "program": "dft", "energy_above_hull_meV_per_atom": 27, "magnetic_order": "none"}, "notes_on_the_results": {"notes": ["The plasma frequency is 7.78 eV along b, 7.76 at 5° from the normal to the bc plane and 7.43 at 5° from c, with a root mean square of 7.66. On their own k-mesh, these sums have 0.29 states per eV and atom at the Fermi level.", "The resistivity times λ is 9.18 × 10⁻¹⁶ Ω m² along b, 9.22 along a and 10.1 normal to the ab plane, with a harmonic mean of 9.47."]}, "run_times": {"this_property": ["r²SCAN single point with band energies, 21 runs (12 atoms, 270 k-points): from 17 s (bands at 581 k-points) to 51 s (bands at 732 k-points) on 16 vCPUs (AMD EPYC), summing to 10 min.", "BoltzTraP2, band interpolation and Boltzmann transport, 4 runs (12 atoms, 8 bands): from 16 s (324 irreducible k-points) to 35 s (2,325 irreducible k-points) on 4 vCPUs (AMD EPYC), summing to 91 s.", "BoltzTraP2, band interpolation and Boltzmann transport (12 atoms, 8 bands, 6,588 irreducible k-points): 2.4 min on 32 vCPUs (AMD EPYC).", "Together these used 4.1 vCPU-hours."]}}